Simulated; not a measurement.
{"material": "amorphous Sb₃₉Te₆₁", "family": "selector and phase-change alloys", "design": {"base": "Sb", "second": "Te", "second_percent": 61, "third": null, "third_percent": 0, "fourth": null, "fourth_percent": 0}, "nominal_atomic_percent": {"Sb": 39.0, "Te": 61.0}, "method": "One cell of this glass, which learned potentials quenched from the melt and DFT then relaxed. One cell's values scatter about the glass's. The melts were cooled under a load, which was chosen to bring six trial glasses near their measured densities. So fast a quench leaves more disorder than a real glass has, and the composition may really crystallise or unmix. The cells were relaxed in r²SCAN+rVV10 at one k-point, without spin, first by VASP and then more tightly by our DFT code, which moved this cell's atoms by up to 0.05 Å. The density, the neighbours, the spectrum and HSE06's levels are our DFT code's, of the cells as it left them. The moduli, the formation energy and any dielectric constant are VASP's, of the cells as VASP had left them. A cell counts as relaxed if no force is over 0.15 eV/Å. A learned potential proposes how the ions follow a strain or a field, and directions in which it slides are pinned. That can leave one cell's modulus a fifth too high. The moduli are Voigt's averages, an upper bound. Neighbours are counted within 0.4 Å of the sum of their covalent radii but not across four-membered rings, and their means are over the atoms. The mean bond length averages each kind of bond's median. The formation energy is from the elements' crystals and molecules, whose runs had their own cutoff and k-meshes, with no correction. The electrons' responses are plain r²SCAN's. The spectrum is our DFT code's, of independent electrons on a 2×2×2 mesh, with the empty bands raised by HSE06's shift. Tauc's line is fitted where α is 100,000 to 400,000 per cm. The index is at 1550 nm, from that spectrum alone. The index leaves out the defects' absorption, below the Tauc gap or under 0.25 eV in r²SCAN. From that cut up to the foot of the range of Tauc's fit, or to 0.2 eV above the cut if that is higher, ε₂ is capped by a curve of Tauc's form, (1 − cut/E)², which is scaled to meet the spectrum there, so that ε₂ falls to zero with no step. That shape is a choice. The cut, and the share of ε₂ that the cap keeps, are the whole glass's. A nearly gapless cell's index can be a fifth from the others'. The gap between a cell's HSE06 levels is left out where its gap at Γ in r²SCAN+rVV10 is under 0.25 eV, as such a cell may have a lower state with spin.", "check_against_measurements": {"summary": "Against measurements on chalcogenide films and glasses, this method's mean error, and its root-mean-square error in a change, were: density 3% low and 4% (32 cases, and 1 with no value); Young's modulus 14% low and 20% (32 cases); index 7% high and 11% (18 cases); dielectric constant κ 4% high and 24% (8 cases, and 2 with no value); Tauc gap 22% low and 29% (27 cases). Over amorphous materials of all sorts, they were 1% high and 2% for 50 bond lengths, and 1% high and 13% for 53 coordination numbers. Between like materials the Tauc gap did no better than predicting no change. There were too few cases to judge dielectric constant κ. No formation energy or thermal conductivity was compared. The check didn't have the cap on the spectrum, or our DFT code's relaxation, spectra and levels, so the errors with those are untested.", "properties": {"density": {"bar": "met", "least_change_taken_as_resolved": "10%"}, "Young's modulus": {"bar": "missed, with an error in a change of 20%, against a bar of 13% and 44% for predicting no change", "least_change_taken_as_resolved": "22%"}, "refractive index": {"bar": "missed, with an error in a change of 11%, against a bar of 3.5% and 22% for predicting no change", "least_change_taken_as_resolved": "13%"}, "mean bond length": {"bar": "missed, with an error in a change of 2.7% among films, against a bar of 2% and 22% for predicting no change", "least_change_taken_as_resolved": "4%"}, "mean coordination number": {"bar": "missed, with an error in a change of 13% (15% among films), against a bar of 10% and 69% for predicting no change", "least_change_taken_as_resolved": "17%"}}, "failed": {"Tauc gap, between like materials": "an error in a change of 29%, against a bar of 9% and 24% for predicting no change"}}, "atoms_in_the_cell": {"Sb": 40, "Te": 62}, "density_g_per_cm3": 5.857, "youngs_modulus_gpa": null, "mean_coordination": 2.471, "mean_bond_length_angstrom": 2.866, "formation_energy_ev_per_atom": 0.016, "refractive_index": 4.838, "tauc_gap_ev": 0.732, "bulk_modulus_gpa": null, "shear_modulus_gpa": null, "hse06_gap_between_levels_at_gamma_ev": null, "failures": ["It gave no response to a field. As VASP had left it, its gap in r²SCAN is under 0.25 eV, which is too narrow for a finite field."], "structure_from_the_learned_potential": {"cubic_cell_side_angstrom": 15.115, "positions_angstrom": {"Sb": [[6.416, 0.926, 14.86], [13.669, 1.878, 14.33], [6.398, 5.385, 2.614], [2.072, 1.262, 8.868], [3.08, 13.056, 3.194], [0.999, 10.294, 1.702], [12.124, 3.716, 7.662], [0.758, 5.291, 15.044], [2.306, 5.291, 9.34], [9.829, 7.196, 2.835], [4.589, 11.05, 6.359], [10.552, 0.549, 4.609], [1.673, 13.72, 10.272], [3.057, 9.509, 9.958], [3.751, 2.558, 2.58], [11.408, 4.97, 14.414], [10.755, 10.179, 12.231], [13.91, 10.807, 10.279], [14.402, 12.665, 14.225], [6.903, 14.564, 8.41], [8.732, 15.088, 10.623], [10.528, 14.385, 14.355], [0.453, 2.995, 3.632], [5.43, 8.969, 11.588], [14.036, 5.538, 2.205], [12.953, 8.929, 4.123], [7.604, 10.402, 14.364], [7.849, 11.103, 10.514], [12.994, 0.183, 10.324], [7.388, 5.663, 13.679], [11.672, 7.153, 9.288], [3.801, 8.397, 0.187], [7.112, 9.721, 3.457], [14.609, 14.347, 5.247], [8.642, 4.694, 9.842], [9.278, 13.06, 2.256], [3.712, 5.382, 5.288], [13.47, 10.59, 6.52], [4.827, 1.137, 9.698], [4.613, 3.03, 11.966]], "Te": [[3.671, 0.774, 13.599], [7.796, 13.669, 12.846], [9.637, 12.852, 9.057], [8.671, 7.105, 11.614], [11.73, 6.472, 4.816], [12.216, 7.278, 0.785], [5.22, 3.508, 0.35], [2.401, 14.015, 7.155], [11.293, 4.088, 10.488], [0.158, 9.29, 8.248], [13.841, 6.066, 7.832], [4.6, 6.536, 13.034], [5.962, 3.135, 4.328], [4.51, 8.294, 7.619], [1.056, 8.532, 14.517], [0.348, 7.737, 3.53], [2.159, 7.652, 6.218], [0.824, 11.805, 4.641], [0.946, 0.209, 3.001], [7.051, 8.154, 0.908], [9.136, 0.777, 1.333], [13.255, 2.292, 5.072], [14.253, 13.391, 8.529], [4.345, 13.938, 11.716], [4.038, 10.147, 3.648], [2.129, 12.697, 0.408], [13.88, 4.898, 12.989], [1.858, 3.406, 6.079], [0.031, 0.026, 12.246], [13.108, 14.641, 0.806], [12.207, 3.156, 1.332], [11.245, 9.784, 8.05], [3.116, 5.811, 2.548], [13.029, 8.559, 12.049], [11.029, 1.542, 12.752], [8.394, 2.226, 7.742], [1.102, 11.13, 11.931], [7.647, 2.96, 12.598], [1.748, 3.382, 11.332], [10.014, 10.178, 3.455], [8.219, 13.905, 4.733], [12.112, 12.668, 12.225], [7.366, 7.159, 4.772], [6.756, 12.27, 1.199], [10.374, 10.221, 15.022], [13.411, 10.854, 1.156], [5.477, 3.426, 7.817], [4.729, 14.192, 5.668], [9.079, 4.344, 2.175], [12.144, 13.247, 4.405], [7.446, 10.875, 6.363], [5.176, 5.341, 9.891], [9.64, 6.033, 7.532], [5.165, 0.059, 2.222], [1.198, 2.506, 0.315], [1.573, 7.358, 11.087], [4.388, 10.661, 13.624], [10.801, 0.639, 7.469], [7.737, 9.014, 8.556], [9.18, 3.55, 4.946], [14.219, 2.496, 9.2], [5.432, 12.177, 9.383]]}}, "structure_relaxed_by_dft": {"cubic_cell_side_angstrom": 15.36, "positions_angstrom": {"Sb": [[6.731, 1.047, 15.138], [14.013, 2.33, 13.961], [6.772, 5.129, 2.603], [2.24, 1.009, 8.703], [2.963, 12.945, 3.161], [0.464, 10.528, 1.788], [12.391, 3.737, 7.984], [0.943, 5.543, 0.076], [2.418, 5.468, 9.255], [10.023, 7.154, 2.898], [5.409, 11.022, 6.541], [10.806, 0.621, 4.853], [1.808, 13.867, 10.305], [2.934, 9.699, 10.287], [3.856, 2.368, 2.422], [11.983, 5.884, 14.078], [10.798, 10.341, 12.443], [14.076, 10.901, 10.318], [14.307, 12.953, 14.276], [6.851, 14.844, 8.113], [8.252, 0.078, 11.513], [10.558, 14.406, 14.625], [0.439, 2.937, 3.748], [5.156, 9.21, 12.164], [14.258, 5.58, 2.181], [13.283, 8.864, 4.203], [7.574, 10.449, 14.763], [7.128, 11.499, 10.8], [13.461, 0.175, 10.294], [7.26, 6.127, 13.937], [11.802, 7.333, 9.41], [3.696, 8.658, 0.545], [7.259, 9.76, 3.628], [14.881, 14.649, 5.287], [8.821, 4.95, 10.264], [9.62, 13.206, 2.412], [3.985, 5.325, 5.365], [13.705, 10.63, 6.519], [4.971, 1.24, 9.652], [4.802, 3.193, 12.009]], "Te": [[4.114, 0.903, 13.67], [7.629, 13.781, 13.725], [9.203, 13.261, 9.914], [8.716, 7.373, 11.839], [11.898, 6.541, 4.909], [12.661, 7.585, 0.903], [5.107, 3.555, 0.16], [2.838, 14.461, 6.734], [11.497, 4.241, 10.79], [0.104, 9.342, 8.316], [13.908, 6.174, 7.881], [4.5, 6.605, 13.122], [6.077, 2.875, 4.157], [5.12, 8.447, 7.748], [0.914, 8.763, 14.92], [0.376, 7.482, 3.76], [2.687, 7.607, 6.585], [0.813, 12.027, 4.825], [0.794, 0.215, 2.925], [7.008, 8.315, 1.195], [9.454, 0.562, 1.461], [13.555, 2.324, 5.303], [14.572, 13.577, 8.574], [4.33, 14.125, 11.878], [3.587, 10.038, 3.029], [1.768, 12.809, 0.593], [14.602, 5.399, 13.118], [1.976, 3.436, 6.114], [0.264, 15.286, 12.186], [13.289, 15.276, 0.224], [12.085, 3.512, 0.303], [11.558, 10.079, 8.287], [3.396, 5.779, 2.666], [13.155, 8.861, 12.345], [10.574, 1.134, 12.725], [8.731, 1.886, 8.261], [1.194, 11.215, 11.989], [8.041, 3.533, 13.278], [2.079, 3.399, 11.309], [10.085, 10.051, 3.623], [8.561, 14.063, 4.868], [12.158, 12.868, 12.26], [7.619, 6.98, 4.706], [7.044, 12.279, 1.538], [10.378, 10.279, 15.215], [13.242, 11.466, 1.069], [5.677, 3.491, 7.924], [5.345, 14.984, 5.667], [9.498, 4.106, 2.759], [12.43, 13.502, 4.575], [8.187, 11.002, 6.907], [5.245, 5.547, 9.795], [9.59, 6.358, 7.892], [5.145, 15.197, 1.888], [1.034, 2.609, 0.047], [1.509, 7.386, 11.09], [4.276, 10.914, 14.257], [11.01, 0.326, 7.702], [8.038, 9.334, 9.178], [9.268, 3.303, 5.467], [14.565, 2.63, 9.421], [5.008, 12.384, 9.049]]}}, "structure_as_vasp_had_left_it": {"cubic_cell_side_angstrom": 15.361, "positions_angstrom": {"Sb": [[6.735, 1.043, 15.127], [14.021, 2.328, 13.978], [6.756, 5.135, 2.605], [2.226, 1.014, 8.7], [2.959, 12.997, 3.147], [0.505, 10.523, 1.803], [12.402, 3.728, 7.958], [0.964, 5.559, 0.079], [2.402, 5.479, 9.241], [10.015, 7.152, 2.898], [5.414, 11.017, 6.525], [10.797, 0.641, 4.848], [1.794, 13.857, 10.305], [2.935, 9.708, 10.283], [3.844, 2.363, 2.417], [11.987, 5.882, 14.078], [10.793, 10.328, 12.447], [14.062, 10.9, 10.312], [14.324, 12.942, 14.292], [6.848, 14.831, 8.111], [8.261, 0.097, 11.516], [10.57, 14.401, 14.625], [0.441, 2.932, 3.739], [5.164, 9.21, 12.161], [14.271, 5.594, 2.186], [13.259, 8.882, 4.199], [7.582, 10.451, 14.755], [7.115, 11.498, 10.805], [13.433, 0.159, 10.291], [7.259, 6.119, 13.949], [11.811, 7.319, 9.424], [3.718, 8.656, 0.551], [7.251, 9.777, 3.625], [14.876, 14.624, 5.282], [8.816, 4.947, 10.256], [9.639, 13.2, 2.412], [3.995, 5.314, 5.372], [13.702, 10.654, 6.517], [4.966, 1.23, 9.66], [4.789, 3.199, 12.012]], "Te": [[4.104, 0.9, 13.679], [7.637, 13.779, 13.721], [9.19, 13.273, 9.905], [8.707, 7.377, 11.842], [11.899, 6.541, 4.914], [12.661, 7.593, 0.902], [5.117, 3.554, 0.161], [2.818, 14.467, 6.724], [11.506, 4.256, 10.779], [0.108, 9.345, 8.304], [13.923, 6.175, 7.872], [4.495, 6.601, 13.13], [6.062, 2.872, 4.163], [5.14, 8.443, 7.757], [0.933, 8.759, 14.916], [0.375, 7.532, 3.753], [2.692, 7.603, 6.598], [0.823, 12.009, 4.823], [0.781, 0.197, 2.908], [7.016, 8.31, 1.191], [9.455, 0.563, 1.457], [13.561, 2.308, 5.308], [14.567, 13.564, 8.565], [4.332, 14.135, 11.864], [3.603, 10.062, 3.028], [1.781, 12.82, 0.563], [14.614, 5.394, 13.121], [1.968, 3.431, 6.124], [0.243, 15.281, 12.19], [13.295, 15.267, 0.239], [12.105, 3.523, 0.336], [11.563, 10.09, 8.307], [3.39, 5.791, 2.667], [13.157, 8.844, 12.338], [10.6, 1.14, 12.727], [8.729, 1.896, 8.277], [1.194, 11.226, 11.993], [8.046, 3.52, 13.275], [2.062, 3.4, 11.309], [10.089, 10.059, 3.633], [8.556, 14.068, 4.867], [12.163, 12.856, 12.26], [7.615, 6.986, 4.711], [7.048, 12.279, 1.54], [10.391, 10.284, 15.229], [13.265, 11.459, 1.098], [5.681, 3.494, 7.923], [5.343, 14.949, 5.654], [9.488, 4.11, 2.76], [12.405, 13.491, 4.587], [8.196, 11.028, 6.913], [5.234, 5.548, 9.803], [9.584, 6.374, 7.888], [5.152, 15.193, 1.9], [1.049, 2.611, 0.061], [1.503, 7.392, 11.094], [4.293, 10.922, 14.256], [11.01, 0.325, 7.705], [8.044, 9.337, 9.176], [9.256, 3.296, 5.48], [14.556, 2.618, 9.431], [4.997, 12.386, 9.042]]}}, "notes_on_the_results": {"why_null": "Values of hse06_gap_between_levels_at_gamma_ev that aren't known to be sound are left out. Values of youngs_modulus_gpa, bulk_modulus_gpa and shear_modulus_gpa that aren't known to be sound are left out."}, "run_times": ["melt and quench on a learned NEP in LAMMPS, and an anneal on PET-MAD-S 1.6, 6 runs (98 to 102 atoms): 1,410 to 1,587 s each on 4 vCPUs (AMD EPYC).", "r²SCAN+rVV10 relaxation in our DFT code, 6 runs (98 to 102 atoms): 72 to 286 s each on 8 vCPUs (AMD EPYC, Intel Xeon).", "r²SCAN optical spectrum and HSE06 levels in our DFT code, 6 runs (98 to 102 atoms): 127 to 173 s each on 16 vCPUs (AMD EPYC)."]}